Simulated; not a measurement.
{"material": "Zr5CdPb3", "space_group": "P6_3/mcm (193)", "method": "Plane-wave PAW DFT in our DFT code, on a perfect, fully ordered crystal, which may really be disordered, or stable only at another pressure or temperature. The main method, r²SCAN, relaxed it at 0 K within its space group, and searched its primitive cell for a lower electronic or magnetic state. Its Fermi surface is in r²SCAN, PBEsol, LAK (the meta-GGA of Lebeda, Aschebrock and Kümmel), HSE06 and r²SCAN with spin–orbit coupling, all from that structure and any moments, with no further search. Spin–orbit coupling is left out unless it's named. The interpolated bands were cut into sheets at a row of energies, for a thermal mean at 295 K, and Chambers's formula was summed over the electrons' semiclassical orbits on them, without magnetic breakdown. Except in any section on phonons, the scattering isn't calculated. Every state is assumed to have either the same mean free path λ or the same relaxation time, whose size then cancels from the weak-field Hall coefficient. In r²SCAN, PBEsol, LAK, HSE06 and r²SCAN with spin–orbit coupling the sheets are the program's coarser ones, since the run with the usual ones failed. The Hall tensors for assumed scattering in r²SCAN, PBEsol, LAK, HSE06 and r²SCAN with spin–orbit coupling, at 295 K, and any bands' parts of them, come instead from further runs, in which our own code summed the weak-field limit of Chambers's formula over the sheets' triangles, with no orbits. Those sheets were cut at the usual accuracy, though in PBEsol, LAK, HSE06 and r²SCAN with spin–orbit coupling without the program's optional refinement.", "definitions": "The Hall tensor R is that of E = (R B) × J, and is negative for electrons. Its mean is a third of its trace. The Hall density is 1/|eR|, from that mean, and counts the carriers only for a single round pocket. ρλ is the resistivity times an equal path, and its mean is that of the mean conductivity. The Hall mobility is the size of the mean R over the mean resistivity, so in an anisotropic metal it mixes directions. It's left out where the anisotropy is extreme, or puts it above the mobility for every choice of axes. The ballistic conductance is per area of the named plane. x lies along a, y in the plane of a and b, and z at right angles to both.", "tests": "Our tests, as shares of a Hall tensor's largest component (or of 0.5e-10 m³/C, if that is more), for assumed scattering: in the main method, finer meshes and sheets moved about 4,000 metals' tensors at 0 K by a median 0.3%, about one in 100 by over 10%, and the worst by 56%. Our own sum over the triangles stands in for the orbits where the usual sheets failed, where ρλ differs over tenfold between directions, or where the tensors at 0 and 295 K lie very far apart. In PBEsol, VASP with BoltzTraP2 repeated 131 cells of up to 8 atoms within a median 2.5% for equal paths and 5% for equal times, though a tenth were over about 20% off, and the worst 73%. The finer settings moved the mean transverse magnetoresistance at 100 T nm by a median 0.3% of itself and up to 20%, where it's over 0.001%. HSE06's k-mesh is twice as coarse as the others', and neither it nor the phonons' meshes were tested.", "lab_check": "Our Hall coefficients missed their lab check, which was fixed beforehand for equal paths. In 15 nonmagnetic compounds at room temperature, two of them silicides and none an aluminide, the main method's differed from the measured ones by a median 59%, with one sign wrong, and 5 of 14 elements' signs were wrong too. For equal times the compounds' differed by 57%, with no sign wrong. With the phonons' own scattering they differed by 39%, with no sign wrong, in the 14 that gave a value. Most of the measurements are of films or were read off figures, and three doubtful ones were left out. Other studies of three of our worst misses, which we looked for only afterwards, differ from those used by up to tenfold and lie nearer to ours, so these figures may overstate our errors up to twofold.", "series": ["Crystals in P6_3/mcm with 6 Pb, 4+6 Zr and 2 X in the primitive cell: Hall coefficients"], "doubts": ["Some of these results are doubtful; see the notes after them."], "with_the_phonons'_scattering": "Its phonons weren't calculated, so its stability is unchecked too.", "Hall_coefficient_at_295_K_for_assumed_scattering_1e-10_m3_C": {"r²SCAN": {"equal_mean_free_paths": {"field along a": -5.02, "field along c": 16.0, "mean": 2.0}, "equal_relaxation_times": {"field along a": -5.4, "field along c": 13.4, "mean": 0.863}}, "PBEsol": {"equal_mean_free_paths": {"field along a": -4.41, "field along c": 17.6, "mean": 2.93}, "equal_relaxation_times": {"field along a": -4.95, "field along c": 17.1, "mean": 2.4}}, "LAK": {"equal_mean_free_paths": {"field along a": -5.17, "field along c": 15.3, "mean": 1.67}, "equal_relaxation_times": {"field along a": -5.92, "field along c": 11.7, "mean": -0.049}}, "HSE06": {"equal_mean_free_paths": {"field along a": -5.42, "field along c": 14.3, "mean": 1.14}, "equal_relaxation_times": {"field along a": -5.38, "field along c": 10.7, "mean": -0.027}}, "r²SCAN with spin–orbit coupling": {"equal_mean_free_paths": {"field along a": -5.01, "field along c": 14.7, "mean": 1.54}, "equal_relaxation_times": {"field along a": -5.77, "field along c": 12.3, "mean": 0.239}}}, "its_mean_for_equal_paths": {"sign": "All 5 methods with a value have it positive, though they share that assumption.", "range_across_methods_1e-10_m3_C": 1.79, "as_percent_of_their_mean_size": 96.0}, "from_that_mean": {"r²SCAN": {"sign": "as of holes", "Hall_density_1e22_per_cm3": 3.12, "Hall_density_per_atom": 0.711, "Hall_mobility_for_each_nm_of_path_cm2_V_s": 0.861}, "PBEsol": {"sign": "as of holes", "Hall_density_1e22_per_cm3": 2.13, "Hall_density_per_atom": 0.484, "Hall_mobility_for_each_nm_of_path_cm2_V_s": 1.29}, "LAK": {"sign": "as of holes", "Hall_density_1e22_per_cm3": 3.75, "Hall_density_per_atom": 0.852, "Hall_mobility_for_each_nm_of_path_cm2_V_s": 0.712}, "r²SCAN with spin–orbit coupling": {"sign": "as of holes", "Hall_density_1e22_per_cm3": 4.05, "Hall_density_per_atom": 0.921, "Hall_mobility_for_each_nm_of_path_cm2_V_s": 0.638}}, "by_band_in_r²SCAN_for_equal_paths": {"about": "The bands near the Fermi level, upwards in energy, but for those with next to no part. Two that a screw axis sticks together on a face of the zone count as one.", "bands": [{"percent_of_the_conductivity": 9.6, "part_of_the_mean_Hall_coefficient_1e-10_m3_C": 3.95}, {"percent_of_the_conductivity": 41.6, "part_of_the_mean_Hall_coefficient_1e-10_m3_C": -0.694}, {"percent_of_the_conductivity": 48.7, "part_of_the_mean_Hall_coefficient_1e-10_m3_C": -1.19}, {"percent_of_the_conductivity": 0.1, "part_of_the_mean_Hall_coefficient_1e-10_m3_C": -0.068}]}, "magnetoresistance": {"about": "The rise of the resistivity in a field, in % and to no finer than 0.001, for equal paths. It depends only on the field times the path. A mean is over fields and currents along x, y and z. These values have no lab check.", "transverse_mean": {"r²SCAN": {"100 T nm": 3.2, "1000 T nm": 78.0}, "PBEsol": {"100 T nm": 3.5, "1000 T nm": 76.0}, "LAK": {"100 T nm": 2.9, "1000 T nm": 77.0}, "HSE06": {"100 T nm": 3.0, "1000 T nm": 78.0}, "r²SCAN with spin–orbit coupling": {"100 T nm": 2.7, "1000 T nm": 76.0}}, "longitudinal_mean": {"r²SCAN": {"100 T nm": 1.9, "1000 T nm": 29.0}, "PBEsol": {"100 T nm": 2.1, "1000 T nm": 30.0}, "LAK": {"100 T nm": 1.7, "1000 T nm": 28.0}, "HSE06": {"100 T nm": 1.7, "1000 T nm": 27.0}, "r²SCAN with spin–orbit coupling": {"100 T nm": 1.5, "1000 T nm": 27.0}}, "in_r²SCAN_at_100_T_nm": {"field along x": {"current along x": 2.6, "current along y": 6.2, "current along z": 1.8}, "field along y": {"current along x": 6.2, "current along y": 2.7, "current along z": 1.8}, "field along z": {"current along x": 1.5, "current along y": 1.5, "current along z": 0.22}}}, "Fermi_surface": {"r²SCAN": {"rho_lambda_1e-16_ohm_m2": {"along a": 45.7, "along c": 11.7, "mean": 23.2}, "mean_speed_1e5_m_s": 3.31, "ballistic_conductance_1e15_S_m2": {"(0001)": 0.487, "(10-10)": 0.198, "(11-20)": 0.202, "(10-11)": 0.416}}, "PBEsol": {"rho_lambda_1e-16_ohm_m2": {"along a": 43.9, "along c": 11.5, "mean": 22.7}, "mean_speed_1e5_m_s": 3.13, "ballistic_conductance_1e15_S_m2": {"(0001)": 0.495, "(10-10)": 0.205, "(11-20)": 0.208, "(10-11)": 0.424}}, "LAK": {"rho_lambda_1e-16_ohm_m2": {"along a": 46.8, "along c": 11.7, "mean": 23.4}, "mean_speed_1e5_m_s": 3.34, "ballistic_conductance_1e15_S_m2": {"(0001)": 0.486, "(10-10)": 0.196, "(11-20)": 0.199, "(10-11)": 0.415}}, "HSE06": {"rho_lambda_1e-16_ohm_m2": {"along a": 47.0, "along c": 11.9, "mean": 23.7}, "mean_speed_1e5_m_s": 3.84, "ballistic_conductance_1e15_S_m2": {"(0001)": 0.479, "(10-10)": 0.193, "(11-20)": 0.197, "(10-11)": 0.409}}, "r²SCAN with spin–orbit coupling": {"rho_lambda_1e-16_ohm_m2": {"along a": 50.0, "along c": 11.9, "mean": 24.2}, "mean_speed_1e5_m_s": 3.05, "ballistic_conductance_1e15_S_m2": {"(0001)": 0.475, "(10-10)": 0.184, "(11-20)": 0.187, "(10-11)": 0.403}}}, "at_0_K": {"Hall_coefficient_1e-10_m3_C": {"r²SCAN": {"equal_mean_free_paths": {"field along a": -6.12, "field along c": 19.6, "mean": 2.47}, "equal_relaxation_times": {"field along a": -5.96, "field along c": 14.1, "mean": 0.725}}}, "largest_change_of_a_component_with_finer_meshes_and_sheets_in_r²SCAN": {"equal_mean_free_paths": {"1e-10_m3_C": 0.031, "percent_of_the_largest_component": 0.2}, "equal_relaxation_times": {"1e-10_m3_C": 0.072, "percent_of_the_largest_component": 0.5}}}, "copper_calculated_likewise": {"Hall_coefficient_at_295_K_1e-10_m3_C": {"with_the_phonons'_scattering": {"r²SCAN": -0.399, "PBEsol": -0.389, "RPBE": -0.477}, "equal_mean_free_paths": {"r²SCAN": -0.357, "PBEsol": -0.358, "LAK": -0.35, "HSE06": -0.375}, "equal_relaxation_times": {"r²SCAN": -0.452, "PBEsol": -0.453, "LAK": -0.444, "HSE06": -0.472}}, "transverse_magnetoresistance_at_100_T_nm_percent": {"r²SCAN": 0.027, "PBEsol": 0.027, "LAK": 0.027, "HSE06": 0.028}}, "structure_in_r²SCAN": {"conventional_cell": {"lengths_A": [8.8738, 8.8738, 6.0023], "angles_deg": [90.0, 90.0, 120.0]}, "primitive_vectors_A": [[8.8738, 0.0, 0.0], [-4.4369, 7.6849, 0.0], [0.0, 0.0, 6.0023]], "fractional_sites": [["Zr", 0.3333, 0.6667, 0.0], ["Zr", 0.6667, 0.3333, 0.5], ["Zr", 0.6667, 0.3333, 0.0], ["Zr", 0.3333, 0.6667, 0.5], ["Zr", 0.2807, 0.0, 0.25], ["Zr", 0.0, 0.2807, 0.25], ["Zr", 0.7193, 0.7193, 0.25], ["Zr", 0.7193, 0.0, 0.75], ["Zr", 0.0, 0.7193, 0.75], ["Zr", 0.2807, 0.2807, 0.75], ["Cd", 0.0, 0.0, 0.0], ["Cd", 0.0, 0.0, 0.5], ["Pb", 0.6209, 0.0, 0.25], ["Pb", 0.0, 0.6209, 0.25], ["Pb", 0.3791, 0.3791, 0.25], ["Pb", 0.3791, 0.0, 0.75], ["Pb", 0.0, 0.3791, 0.75], ["Pb", 0.6209, 0.6209, 0.75]]}, "notes_on_the_results": {"doubts": ["In HSE06 the program warned of a possible lower state, with a gap or unpaired spins, though true metals can get that warning too. None was searched for.", "In r²SCAN its ρλ differs 3.9-fold between directions, so a polycrystal's Hall coefficient can lie far from this mean."]}, "run_times": ["r²SCAN relaxation of the crystal, with a search for lower electronic states, in our DFT code (18 atoms): 341 s on 32 vCPUs (Intel Xeon).", "r²SCAN Fermi sheets at 295 K, with their orbits in a magnetic field, in our DFT code, in which at least one calculation stopped for want of memory: 89 s on 16 vCPUs (AMD EPYC).", "r²SCAN Fermi sheets at 295 K, with their orbits in a magnetic field, in our DFT code (18 atoms): 126 s on 16 vCPUs (AMD EPYC).", "r²SCAN Fermi sheets at 0 K, with their orbits in a magnetic field, in our DFT code, 2 runs (18 atoms): 76 to 102 s each on 16 vCPUs (AMD EPYC, Intel Xeon).", "PBEsol Fermi sheets at 295 K, with their orbits in a magnetic field, in our DFT code, in which at least one calculation stopped for want of memory: 166 s on 16 vCPUs (Intel Xeon).", "PBEsol Fermi sheets at 295 K, with their orbits in a magnetic field, in our DFT code (18 atoms): 371 s on 16 vCPUs (Intel Xeon).", "LAK Fermi sheets at 295 K, with their orbits in a magnetic field, in our DFT code, in which at least one calculation stopped for want of memory: 110 s on 16 vCPUs (Intel Xeon).", "LAK Fermi sheets at 295 K, with their orbits in a magnetic field, in our DFT code (18 atoms): 85 s on 16 vCPUs (Intel Xeon).", "HSE06 Fermi sheets at 295 K, with their orbits in a magnetic field, in our DFT code, in which at least one calculation stopped for want of memory: 360 s on 16 vCPUs (Intel Xeon).", "HSE06 Fermi sheets at 295 K, with their orbits in a magnetic field, in our DFT code (18 atoms): 98 s on 16 vCPUs (Intel Xeon).", "r²SCAN with spin–orbit coupling Fermi sheets at 295 K, with their orbits in a magnetic field, in our DFT code, in which at least one calculation stopped for want of memory: 1,384 s on 16 vCPUs (Intel Xeon).", "r²SCAN with spin–orbit coupling Fermi sheets at 295 K, with their orbits in a magnetic field, in our DFT code (18 atoms): 116 s on 16 vCPUs (AMD EPYC).", "r²SCAN Fermi sheets at 295 K, for the sum over their triangles, in our DFT code (18 atoms): 606 s on 16 vCPUs (Intel Xeon).", "PBEsol Fermi sheets at 295 K, for the sum over their triangles, in our DFT code (18 atoms): 45 s on 16 vCPUs (AMD EPYC).", "LAK Fermi sheets at 295 K, for the sum over their triangles, in our DFT code (18 atoms): 90 s on 16 vCPUs (Intel Xeon).", "HSE06 Fermi sheets at 295 K, for the sum over their triangles, in our DFT code (18 atoms): 110 s on 16 vCPUs (AMD EPYC).", "r²SCAN with spin–orbit coupling Fermi sheets at 295 K, for the sum over their triangles, in our DFT code, in which at least one calculation stopped for want of memory: 295 s on 16 vCPUs (Intel Xeon).", "r²SCAN with spin–orbit coupling Fermi sheets at 295 K, for the sum over their triangles, in our DFT code (18 atoms): 276 s on 32 vCPUs (AMD EPYC)."]}